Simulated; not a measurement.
{"formula": "MoRhPt2", "space_group": "I-4m2", "property": "orbital make-up of the electronic states", "method": {"name": "r²SCAN, with Löwdin's projections of the states", "program": "our DFT code", "known_error": "In our tests on 61 crystals, our DFT code and VASP agreed within 0.05 eV on a centre and 1 point on a share nine times in ten, but another choice of orbitals often changes a share by 10 to 60% of itself, and typically moves a centre by 0.1 eV, or by 0.3 for an early metal's d and 0.7 for a metal's p."}, "notes": ["Our DFT code projects the states on free atoms' orbitals, made orthogonal by Löwdin's method, and our own script averages over energy, so counts and shares are approximate.", "A shell's centre is the mean energy of the middle 80% of its filled states, over all its element's atoms, and its marks are the means around their 10% and 90% points. Its count includes its share of the bonds, so a formally empty shell has one too.", "Energies are from the Fermi level, and states are counted down to −12 eV, or −17 for Mo 4d. A shell may have gaps between its marks, so its centre is a mean and needn't be a level. Weight in a distant band can pull a mark far out, and the centre too.", "Densities of states are of both spins, and are converged to about 5%, except beside narrow peaks and in dips. Those at the Fermi level are averaged over about 0.1 eV, so beside a steep edge they take in its tail.", "The rest of the states lies in shells that aren't named, such as most elements' outer s, or in no orbital, as between the atoms. Most metals' empty p shells aren't projected on, so their neighbours' counts and shares take in part of that weight.", "These states are calculated without spin–orbit coupling, which would split Pt 5d."], "values": {"filled_shells": {"Mo 4d": {"electrons_per_atom": 5.1, "centre_eV": -3.24, "lower_mark_eV": -6.3, "upper_mark_eV": -0.5}, "Rh 4d": {"electrons_per_atom": 8.2, "centre_eV": -2.96, "lower_mark_eV": -5.8, "upper_mark_eV": -0.8}, "Pt 5d": {"electrons_per_atom": 8.8, "centre_eV": -4.0, "lower_mark_eV": -6.2, "upper_mark_eV": -1.2}}, "states_at_the_fermi_level_per_eV_per_atom": 0.92, "mean_states_per_eV_per_atom_in_ranges_from_the_fermi_level": {"−1.5 to 0 eV": 0.93, "−0.3 to 0 eV": 0.89, "0 to 0.3 eV": 0.9, "0 to 1.5 eV": 0.96}, "shares_at_the_fermi_level_percent": {"Mo 4d": 38, "Pt 5d": 31, "Rh 4d": 23, "the rest": 8}, "states_at_the_fermi_level_per_eV_per_atom_of_its_element": {"Mo 4d": 1.38, "Rh 4d": 0.86, "Pt 5d": 0.57}}, "structure": {"cell": {"a": 3.892, "c": 7.818}, "sites": [["Mo", "2a", 0, 0, 0], ["Rh", "2c", 0, 0.5, 0.25], ["Pt", "2b", 0, 0, 0.5], ["Pt", "2d", 0, 0.5, 0.75]], "relaxed_in": "r²SCAN", "starting_structure": "a calculated one from the Alexandria database"}, "ground_state": {"method": "r²SCAN", "program": "our DFT code", "energy_above_hull_meV_per_atom": 40, "magnetic_order": "none"}, "notes_on_the_results": {"notes": ["Within 1.5 eV of the Fermi level the density of states, per eV and atom and averaged over about 0.1 eV, is highest (1.43) at +1.40 eV. Within 1.5 eV of the Fermi level it is lowest (0.71) at +0.70 eV."]}, "run_times": {"this_property": ["Our DFT code, r²SCAN single point with density of states (4 atoms, 10×10×10 k-mesh, 19×19×19 k-mesh for the density of states): 46 s on 4 vCPUs (AMD EPYC)."]}}